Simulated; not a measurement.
{"formula": "C3H4KN7O", "space_group": "P2_1", "property": "band gap", "method": {"name": "HSE06, without phonons or spin–orbit coupling, but for the values that name the coupling", "program": "dft"}, "notes": ["Coordinates of k are in the reciprocal axes of the conventional cell."], "values": {"band_gap_eV": 5.26, "gap_type": "indirect", "valence_top_at": "zone-boundary point k = (0.5, 0, −0.5)", "conduction_bottom_at": "zone-boundary point k = (0.5, 0, 0)", "least_direct_gap_eV": 5.34, "least_direct_gap_at": "zone-boundary point k = (0.5, 0, −0.5)", "band_gap_with_spin_orbit_eV": 5.26}, "structure": {"cell": {"a": 3.61, "b": 12.369, "c": 7.589, "beta": 94.21}, "sites": [["K", "2a", 0.0134, 0, 0.165], ["C", "2a", 0.2068, 0.7942, 0.8429], ["C", "2a", 0.3597, 0.142, 0.8106], ["C", "2a", 0.3934, 0.7506, 0.0027], ["O", "2a", 0.4762, 0.5459, 0.5735], ["N", "2a", 0.038, 0.3092, 0.4167], ["N", "2a", 0.0788, 0.4017, 0.3354], ["N", "2a", 0.0725, 0.895, 0.8292], ["N", "2a", 0.1398, 0.739, 0.6923], ["N", "2a", 0.3669, 0.2399, 0.738], ["N", "2a", 0.4906, 0.6449, 0.024], ["N", "2a", 0.4778, 0.8116, 0.1445], ["H", "2a", 0.2544, 0.2661, 0.6133], ["H", "2a", 0.2491, 0.0714, 0.7418], ["H", "2a", 0.3308, 0.5062, 0.4805], ["H", "2a", 0.3495, 0.6145, 0.5917]], "relaxed_in": "r²SCAN+rVV10", "starting_structure": "a measured one from the Crystallography Open Database"}, "ground_state": {"method": "r²SCAN+rVV10", "program": "dft", "energy_above_hull_meV_per_atom": 187, "band_gap_eV": 4.34, "magnetic_order": "none"}, "notes_on_the_results": {"notes": ["Spin–orbit coupling doesn't change the gap in r²SCAN on this structure, and so is taken not to change HSE06's."], "on_the_method": {"known_error": "In our tests on crystals other than halides to which it gave 4 to 6 eV, HSE06 missed 14 measured band gaps by 0.4 eV on average, nearly always too narrow, and 28 edges of absorption by as much, either way."}}, "run_times": {"this_property": ["HSE06 single point with band energies (32 atoms, 20 k-points, bands at 6 k-points): 32 s on 16 vCPUs (AMD EPYC).", "r²SCAN single point (32 atoms, 30 k-points): 23 s on 4 vCPUs (AMD EPYC).", "r²SCAN single point (32 atoms, 135 k-points): 18 s on 16 vCPUs (AMD EPYC).", "r²SCAN single point with band energies, 3 runs (32 atoms, 30 k-points): from 11 s (bands at 21 k-points) to 26 s (bands at 100 k-points) on 16 vCPUs (AMD EPYC), summing to 50 s.", "r²SCAN+SOC single point with band energies (32 atoms, 30 k-points, with a search for the band edges over many further k-points): 1.7 min on 16 vCPUs (AMD EPYC).", "Together these used 55 vCPU-minutes.", "Of these, the runs added for a study of the band edges with spin–orbit coupling (methods run: r²SCAN, r²SCAN+SOC) used 46 vCPU-minutes.", "A calculation may also rest on runs that weren't added for it."]}}